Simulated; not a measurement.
{"formula": "Ba2MnTe3", "space_group": "Pnma", "property": "relaxed structure and formation energy", "method": {"name": "r²SCAN+rVV10", "program": "dft", "known_error": "On compounds with a large volume per atom in our tests, it missed measured formation enthalpies by 0.06 eV per atom and volumes by 1.7% on average. Its competing phases and elements may have used any of our builds. Put on one zero, their energies agreed within 0.13 meV per atom in nine of ten, but about one magnetic run in fifty ended in another state."}, "notes": ["A learned potential took the relaxation's first steps, and DFT finished it. No distortion of lower symmetry was looked for, except any that an order of spins or orbitals brings, so the crystal may be unstable against one.", "The values with spin–orbit coupling rest on a further run, with no atom moved and the spins started along c. All the others leave it out.", "The hull is built from a list of measured and predicted phases of these elements, in the same method. Most of those were relaxed by a learned potential and then loosely by DFT, which in a few left the potential's cell as it was.", "In our tests the cohesive energies of 22 transition metals missed by 0.4 eV per atom on average, and a compound carries its elements' errors in proportion.", "A label such as Ba1 counts that element's sites, in the structure's order.", "The formation energy is relative to bcc Ba, antiferromagnetic δ-Mn (lower in r²SCAN+rVV10 than its usual form) and trigonal Te.", "Our list of phases has no other structure of this formula, so none was compared.", "Its gap is called direct or indirect in the zone of the magnetic cell, which is twice as large as the crystal's primitive cell and folds its bands.", "Without a U, the gap in r²SCAN+rVV10 of a compound with moments on an open d shell can be several times too narrow.", "With spin–orbit coupling a gap in r²SCAN+rVV10 is usually too narrow, so it needn't be nearer the real one than the gap without.", "r²SCAN+rVV10 can choose the wrong magnetic order, or give one to a crystal that really has none."], "caution": "Some of these results are doubtful; see the notes after them.", "structure": {"cell": {"a": 9.706, "b": 4.737, "c": 18.956}, "sites": [["Ba", "4c", 0.0805, 0.25, 0.2121], ["Ba", "4c", 0.2481, 0.25, 0.9583], ["Mn", "4c", 0.1309, 0.25, 0.6354], ["Te", "4c", -0.0001, 0.25, 0.3993], ["Te", "4c", 0.186, 0.25, 0.7757], ["Te", "4c", 0.3802, 0.25, 0.5714]], "relaxed_in": "r²SCAN+rVV10", "before_relaxation": {"source": "a measured one from the Crystallography Open Database", "space_group": "Pnma", "cell": {"a": 9.72, "b": 4.73, "c": 18.98}, "sites": [["Ba", "4c", 0.0785, 0.25, 0.2124], ["Ba", "4c", 0.2458, 0.25, 0.9592], ["Mn", "4c", 0.1292, 0.25, 0.6359], ["Te", "4c", 0.0045, 0.25, 0.4005], ["Te", "4c", 0.1872, 0.25, 0.7765], ["Te", "4c", 0.3812, 0.25, 0.5717]]}}, "values": {"formation_energy_eV_per_atom": -1.617, "energy_above_hull_meV_per_atom": 0, "cohesive_energy_eV_per_atom": 4.19, "band_gap_eV": 1.54, "gap_is_direct": true, "least_direct_gap_eV": 1.54, "density_g_per_cm3": 5.43, "volume_Å3_per_atom": 36.32, "magnetic_order": "antiferromagnetic", "kind_of_order_is_decided_in_this_method": true, "net_moment_μB_per_formula_unit": 0.0, "formation_energy_with_spin_orbit_eV_per_atom": -1.61, "band_gap_with_spin_orbit_eV": 1.41, "dimensions_of_bonding": 3, "is_polar": false, "nearest_neighbours_Å": {"Mn–Te": 2.71, "Ba–Te": 3.43}, "neighbours": {"Ba1": "7 Te at 3.49 to 3.63 Å", "Ba2": "7 Te at 3.43 to 3.64 Å", "Mn": "4 Te (2 at 2.71 and 2 at 2.77 Å) [MnTe₄ tetrahedron, angles 105 to 118°]", "Te1": "2 Mn at 2.77 Å (118° apart) and 4 Ba (2 at 3.58, 1 at 3.63 and 1 at 3.64 Å)", "Te2": "1 Mn at 2.71 Å and 5 Ba (2 at 3.49, 1 at 3.51 and 2 at 3.52 Å)", "Te3": "1 Mn at 2.71 Å and 5 Ba (2 at 3.43, 2 at 3.59 and 1 at 3.62 Å)"}, "shortest_distances_of_other_pairs_Å": {"Ba–Mn": 3.95}, "lowest_mixture_of_other_formulas": [{"formula": "BaTe", "space_group": "Fm-3m", "share_of_atoms": 0.667, "formation_energy_eV_per_atom": -2.114, "structure_is_from": "the Materials Project"}, {"formula": "MnTe", "space_group": "P4/nmm", "share_of_atoms": 0.333, "formation_energy_eV_per_atom": -0.568, "structure_is_from": "our own calculations"}], "energy_above_that_mixture_meV_per_atom": -19}, "measured": ["Measured at an unlisted temperature: a = 9.720 Å, b = 4.730 Å and c = 18.980 Å (Zeitschrift für Naturforschung B 32, 835, 1977; COD 7221357). The relaxed volume is 0.1% smaller. In the measured cell, the relaxed fractional coordinates put every atom within 0.05 Å of its measured place.", "Measured: volume 36.36 Å³/atom (diffraction)."], "notes_on_the_results": {"notes": ["Through its 7 Te, Ba1 shares faces with 2 Ba, edges with 7 Ba and 4 Mn, and corners with 7 Ba. Through its 7 Te, Ba2 shares edges with 11 Ba and 3 Mn, and corners with 3 Ba and 4 Mn. Through its 4 Te, Mn shares edges with 7 Ba, and corners with 4 Ba and 2 Mn (Mn–Te–Mn 118°).", "The MnTe in the mixture lies 12 meV per atom below its usual form, which is in space group P6_3/mmc (COD 1537607).", "The relaxed crystal is itself among the listed phases, one from the Materials Project, and the Materials Project or the COD lists a sample in its space group.", "Its band edges weren't searched for again with spin–orbit coupling, so its gap with that may be too wide."]}, "run_times": {"relaxation_and_ground_state": ["r²SCAN+rVV10 single point, 13 runs (spin-polarised): from 9 s (24 atoms, 12 k-points, light settings) to 31 s (48 atoms, 12 k-points, light settings) on 16 vCPUs (AMD EPYC), summing to 4.0 min.", "r²SCAN+rVV10 relaxation, 4 runs (spin-polarised): from 36 s (24 atoms, 12 k-points, 6 steps) to 79 s (48 atoms, 24 k-points, 2 steps) on 16 vCPUs (AMD EPYC), summing to 3.7 min.", "r²SCAN+rVV10 single point with band energies, 3 runs (48 atoms, spin-polarised): from 61 s (4 k-points, bands at 13 k-points) to 3.2 min (24 k-points, bands at 39 k-points) on 16 vCPUs (AMD EPYC), summing to 5.5 min.", "r²SCAN+rVV10+SOC single point with band energies (48 atoms, 4 k-points, bands at 13 k-points): 51 min on 16 vCPUs (AMD EPYC).", "Together these used 17 vCPU-hours."]}}